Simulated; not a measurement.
{"formula": "TlErMo2O8", "space_group": "P-3m1", "property": "band gap", "method": {"name": "HSE06, without phonons or spin–orbit coupling, but for the values that name the coupling", "program": "our DFT code"}, "notes": ["Real 4f levels can lie within the gap, and absorb light below it.", "The remaining notes are on the crystal's structure and ground state.", "Er is calculated as trivalent, with its 4f electrons held in the core, so their moment and levels are left out. Its PAW file is pslibrary's, regenerated with an added f projector that was set by agreement with VASP.", "The ground state's values with spin–orbit coupling are our DFT code's without it, plus the changes that VASP finds in r²SCAN, since our DFT code can't add it with our PAW files that hold 4f electrons in the core."], "values": {"band_gap_eV": 5.06, "gap_type": "direct", "valence_top_at": "A", "conduction_bottom_at": "A", "least_direct_gap_eV": 5.06, "band_gap_with_spin_orbit_eV": 5.03, "least_direct_gap_with_spin_orbit_eV": 5.03}, "structure": {"cell": {"a": 5.95, "c": 7.514}, "sites": [["Tl", "1a", 0, 0, 0], ["Er", "1b", 0, 0, 0.5], ["Mo", "2d", "1/3", "2/3", 0.2426], ["O", "2d", "1/3", "2/3", 1.0137], ["O", "6i", 0.1698, 0.8302, 0.3196]], "relaxed_in": "r²SCAN", "starting_structure": "a calculated one from the Open Quantum Materials Database"}, "ground_state": {"method": "r²SCAN", "program": "our DFT code", "energy_above_hull_meV_per_atom": 26, "band_gap_eV": 4.22, "band_gap_with_spin_orbit_eV": 4.19, "magnetic_order_without_4f_moments": "none"}, "notes_on_the_results": {"notes": ["The gap with spin–orbit coupling is HSE06's, less the 0.03 eV that the coupling takes from the gap in VASP's r²SCAN on this structure. That is only an estimate. The least direct gap with it is estimated in the same way. The coupling can't be added in our DFT code, since our PAW files with 4f electrons in the core are only scalar-relativistic.", "The remaining notes are on the crystal's structure and ground state.", "The crystal lies 26 meV per atom above another structure of this formula, one from the Materials Project in space group Pbcn."], "on_the_method": {"known_error": "In our tests on 35 oxides of early transition metals to which it gave over 4 eV, HSE06's gap was always wider than the measured one, mostly an edge of absorption, by 1.0 eV on average."}}, "run_times": {"this_property": ["Our DFT code, HSE06 single point with band energies (12 atoms, 36 k-points, bands at 3 k-points): 65 s on 16 vCPUs (Intel Xeon)."]}}